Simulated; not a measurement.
{"material": "amorphous Al₀.₈Zr₀.₂O₁.₆ on GaN", "family": "amorphous insulators on GaN and silicon carbide", "design": {"channel": "GaN", "host": "Al", "guest": "Zr", "share": 0.2, "nitrogen": 0}, "what": "one periodic stack of amorphous Al₀.₈Zr₀.₂O₁.₆ and GaN(0001), with two interfaces", "formula": "Al36Ga120Zr9H18N120O81", "method": "Quenched from the melt with the learned potential PET-MAD, and partly relaxed in r²SCAN with the channel's inner planes held. The barriers use this stack's line-up, HSE06 edges for the channel, and dielectric-dependent PBE0 edges for the vibrating glass. The channel is two mirrored halves, whose backs are capped with hydrogen and face each other across a gap.", "check_against_measurements": {"summary": "Barriers for holes were compared with 18 photoemission values from three groups, mostly of simple oxides on GaN. A change of insulator within one group's values was 0.63 eV off, against 1.03 eV for predicting no change, but among the metal oxides alone it was hardly better than predicting no change. Barriers for electrons failed the same check (1.6 eV off, no better than no change), and oxynitrides, the interface's own dipole and the other properties are unchecked.", "properties": {"barrier for holes": {"bar": "missed, with an error in a change of 0.63 eV, where 0.5 was allowed and predicting no change gives 1.03", "least_change_taken_as_resolved": "0.65 eV"}}, "failed": {"barrier for electrons": "an error in a change of 1.63 eV, against a bar of 0.50 and 1.60 for predicting no change"}}, "known_limit": "Against 12 measured cases on GaN and SiC, ten of this method's conduction edges were within about 0.8 eV, as often high as low. MgO's was about 3 eV too low, and that of an oxide of Al and Ti 1.5 eV too high. So a change in the barrier for electrons between insulators was no better than predicting none.", "caveats": ["By our own rule, a cell is partly crystallised if its cations' strongest Bragg peak is over half a perfect crystal's. Glassy ones have 0.15 to 0.4 of it, and some lie between.", "The hybrid's gaps of these glasses can miss those of real films by about 2 eV either way. Silica's is 9.9 eV against a measured 8.9 (Afanas'ev and Stesmans, 2000), and MgO's barriers on GaN are 2.3 eV for holes and 0.1 for electrons, against a measured 1.2 and 2.8 (Supardan and colleagues, 2019)."], "against_photoemission": "This very pair wasn't compared. In the check's Al₂O₃ on GaN, the insulator's conduction edge over the channel's valence edge is 0.13 eV above the median of 3 series of measurements (whose values span 0.8 eV), and the barrier for holes is within 0.1 eV of the median of 2 series of measurements (whose values span 0.8 eV). This design may miss by another amount.", "quench_ps": 13.8, "partly_crystallised": false, "strongest_bragg_peak_of_the_cations": 0.202, "barriers_ev": {"electrons": 2.515, "holes": 1.246}, "r2scan_gap_at_one_k_point_ev": 2.186, "largest_force_left_ev_angstrom": 0.045, "structure_from_learned_potential": {"lattice_angstrom": [[9.567, 5.524, 0.0], [-9.567, 5.524, 0.0], [0.0, 0.0, 45.837]], "sites_fractional": [["Ga", 0.9954, 0.4946, 0.6128], ["Ga", 0.1699, 0.8369, 0.6097], ["Ga", 0.0072, 0.0025, 0.6106], ["Ga", 0.1669, 0.3313, 0.6134], ["Ga", 0.3249, 0.6622, 0.6136], ["Ga", 0.3367, 0.1727, 0.6121], ["Ga", 0.507, 0.5077, 0.6122], ["Ga", 0.6669, 0.828, 0.6125], ["Ga", 0.4934, 0.9927, 0.6132], ["Ga", 0.6617, 0.3318, 0.6102], ["Ga", 0.8373, 0.6718, 0.6121], ["Ga", 0.828, 0.1602, 0.6111], ["N", 0.1603, 0.6619, 0.5978], ["N", 0.3382, 0.0072, 0.5977], ["N", 0.1709, 0.172, 0.5973], ["N", 0.3332, 0.4997, 0.6], ["N", 0.4967, 0.8268, 0.599], ["N", 0.501, 0.3383, 0.5973], ["N", 0.6712, 0.6695, 0.5969], ["N", 0.8344, 0.9974, 0.5989], ["N", 0.6615, 0.1622, 0.5981], ["N", 0.8325, 0.4999, 0.599], ["N", 0.0029, 0.8352, 0.5967], ["N", 0.9983, 0.3285, 0.5989], ["Ga", 0.1659, 0.6656, 0.5554], ["Ga", 0.3348, 0.0018, 0.5553], ["Ga", 0.1677, 0.1679, 0.5551], ["Ga", 0.3333, 0.5, 0.5563], ["Ga", 0.4994, 0.8322, 0.5561], ["Ga", 0.4998, 0.334, 0.5551], ["Ga", 0.6674, 0.6672, 0.5551], ["Ga", 0.8334, 0.9992, 0.5556], ["Ga", 0.6653, 0.1655, 0.5554], ["Ga", 0.8338, 0.5006, 0.5557], ["Ga", 0.0002, 0.8334, 0.5548], ["Ga", 0.0003, 0.3328, 0.5557], ["N", 0.0, 0.5, 0.5415], ["N", 0.1667, 0.8333, 0.5415], ["N", 0.0, 0.0, 0.5415], ["N", 0.1667, 0.3333, 0.5415], ["N", 0.3333, 0.6667, 0.5415], ["N", 0.3333, 0.1667, 0.5415], ["N", 0.5, 0.5, 0.5415], ["N", 0.6667, 0.8333, 0.5415], ["N", 0.5, 0.0, 0.5415], ["N", 0.6667, 0.3333, 0.5415], ["N", 0.8333, 0.6667, 0.5415], ["N", 0.8333, 0.1667, 0.5415], ["Ga", 0.0, 0.5, 0.4988], ["Ga", 0.1667, 0.8333, 0.4988], ["Ga", 0.0, 0.0, 0.4988], ["Ga", 0.1667, 0.3333, 0.4988], ["Ga", 0.3333, 0.6667, 0.4988], ["Ga", 0.3333, 0.1667, 0.4988], ["Ga", 0.5, 0.5, 0.4988], ["Ga", 0.6667, 0.8333, 0.4988], ["Ga", 0.5, 0.0, 0.4988], ["Ga", 0.6667, 0.3333, 0.4988], ["Ga", 0.8333, 0.6667, 0.4988], ["Ga", 0.8333, 0.1667, 0.4988], ["N", 0.1667, 0.6667, 0.4848], ["N", 0.3333, 1.0, 0.4848], ["N", 0.1667, 0.1667, 0.4848], ["N", 0.3333, 0.5, 0.4848], ["N", 0.5, 0.8333, 0.4848], ["N", 0.5, 0.3333, 0.4848], ["N", 0.6667, 0.6667, 0.4848], ["N", 0.8333, 1.0, 0.4848], ["N", 0.6667, 0.1667, 0.4848], ["N", 0.8333, 0.5, 0.4848], ["N", 0.0, 0.8333, 0.4848], ["N", 1.0, 0.3333, 0.4848], ["Ga", 0.1667, 0.6667, 0.4421], ["Ga", 0.3333, 1.0, 0.4421], ["Ga", 0.1667, 0.1667, 0.4421], ["Ga", 0.3333, 0.5, 0.4421], ["Ga", 0.5, 0.8333, 0.4421], ["Ga", 0.5, 0.3333, 0.4421], ["Ga", 0.6667, 0.6667, 0.4421], ["Ga", 0.8333, 1.0, 0.4421], ["Ga", 0.6667, 0.1667, 0.4421], ["Ga", 0.8333, 0.5, 0.4421], ["Ga", 0.0, 0.8333, 0.4421], ["Ga", 1.0, 0.3333, 0.4421], ["N", 0.0, 0.5, 0.4282], ["N", 0.1667, 0.8333, 0.4282], ["N", 0.0, 0.0, 0.4282], ["N", 0.1667, 0.3333, 0.4282], ["N", 0.3333, 0.6667, 0.4282], ["N", 0.3333, 0.1667, 0.4282], ["N", 0.5, 0.5, 0.4282], ["N", 0.6667, 0.8333, 0.4282], ["N", 0.5, 0.0, 0.4282], ["N", 0.6667, 0.3333, 0.4282], ["N", 0.8333, 0.6667, 0.4282], ["N", 0.8333, 0.1667, 0.4282], ["Ga", 0.0, 0.5, 0.3855], ["Ga", 0.1667, 0.8333, 0.3855], ["Ga", 0.0, 0.0, 0.3855], ["Ga", 0.1667, 0.3333, 0.3855], ["Ga", 0.3333, 0.6667, 0.3855], ["Ga", 0.3333, 0.1667, 0.3855], ["Ga", 0.5, 0.5, 0.3855], ["Ga", 0.6667, 0.8333, 0.3855], ["Ga", 0.5, 0.0, 0.3855], ["Ga", 0.6667, 0.3333, 0.3855], ["Ga", 0.8333, 0.6667, 0.3855], ["Ga", 0.8333, 0.1667, 0.3855], ["N", 0.1667, 0.6667, 0.3715], ["N", 0.3333, 1.0, 0.3715], ["N", 0.1667, 0.1667, 0.3715], ["N", 0.3333, 0.5, 0.3715], ["N", 0.5, 0.8333, 0.3715], ["N", 0.5, 0.3333, 0.3715], ["N", 0.6667, 0.6667, 0.3715], ["N", 0.8333, 1.0, 0.3715], ["N", 0.6667, 0.1667, 0.3715], ["N", 0.8333, 0.5, 0.3715], ["N", 0.0, 0.8333, 0.3715], ["N", 1.0, 0.3333, 0.3715], ["H", 0.3333, 1.0, 0.3493], ["H", 0.1667, 0.1667, 0.3493], ["H", 0.3333, 0.5, 0.3493], ["H", 0.5, 0.8333, 0.3493], ["H", 0.6667, 0.6667, 0.3493], ["H", 0.6667, 0.1667, 0.3493], ["H", 0.8333, 0.5, 0.3493], ["H", 0.0, 0.8333, 0.3493], ["H", 1.0, 0.3333, 0.3493], ["Ga", 0.9966, 0.4977, 0.0016], ["Ga", 0.1651, 0.8306, 0.9985], ["Ga", 0.9998, 0.0026, 0.9965], ["Ga", 0.1637, 0.3334, 0.0042], ["Ga", 0.3297, 0.6623, 0.0016], ["Ga", 0.3364, 0.1696, 0.0005], ["Ga", 0.4981, 0.499, 0.0021], ["Ga", 0.6657, 0.8315, 0.9997], ["Ga", 0.4994, 0.9961, 0.9984], ["Ga", 0.66, 0.3265, 0.002], ["Ga", 0.8284, 0.6637, 0.9989], ["Ga", 0.8264, 0.1585, 0.9968], ["N", 0.1631, 0.6652, 0.0148], ["N", 0.3326, 0.9991, 0.0124], ["N", 0.1666, 0.1649, 0.0138], ["N", 0.3313, 0.4993, 0.0159], ["N", 0.4976, 0.8297, 0.0138], ["N", 0.4983, 0.3326, 0.0156], ["N", 0.6671, 0.6672, 0.0148], ["N", 0.8342, 0.9982, 0.0129], ["N", 0.6636, 0.1605, 0.0138], ["N", 0.8295, 0.4975, 0.0137], ["N", 0.9984, 0.8335, 0.0113], ["N", 0.9911, 0.3268, 0.0139], ["Ga", 0.1663, 0.6669, 0.057], ["Ga", 0.3337, 0.9998, 0.0558], ["Ga", 0.1664, 0.1652, 0.0566], ["Ga", 0.3337, 0.5006, 0.0578], ["Ga", 0.5004, 0.8333, 0.0564], ["Ga", 0.4997, 0.3331, 0.0575], ["Ga", 0.6675, 0.6675, 0.0568], ["Ga", 0.8342, 0.0002, 0.0557], ["Ga", 0.6666, 0.165, 0.0563], ["Ga", 0.8327, 0.5002, 0.0566], ["Ga", 0.9999, 0.8339, 0.0553], ["Ga", 0.9974, 0.3316, 0.0567], ["N", 0.0, 0.5, 0.0706], ["N", 0.1667, 0.8333, 0.0706], ["N", 0.0, 0.0, 0.0706], ["N", 0.1667, 0.3333, 0.0706], ["N", 0.3333, 0.6667, 0.0706], ["N", 0.3333, 0.1667, 0.0706], ["N", 0.5, 0.5, 0.0706], ["N", 0.6667, 0.8333, 0.0706], ["N", 0.5, 0.0, 0.0706], ["N", 0.6667, 0.3333, 0.0706], ["N", 0.8333, 0.6667, 0.0706], ["N", 0.8333, 0.1667, 0.0706], ["Ga", 0.0, 0.5, 0.1133], ["Ga", 0.1667, 0.8333, 0.1133], ["Ga", 0.0, 0.0, 0.1133], ["Ga", 0.1667, 0.3333, 0.1133], ["Ga", 0.3333, 0.6667, 0.1133], ["Ga", 0.3333, 0.1667, 0.1133], ["Ga", 0.5, 0.5, 0.1133], ["Ga", 0.6667, 0.8333, 0.1133], ["Ga", 0.5, 0.0, 0.1133], ["Ga", 0.6667, 0.3333, 0.1133], ["Ga", 0.8333, 0.6667, 0.1133], ["Ga", 0.8333, 0.1667, 0.1133], ["N", 0.1667, 0.6667, 0.1273], ["N", 0.3333, 1.0, 0.1273], ["N", 0.1667, 0.1667, 0.1273], ["N", 0.3333, 0.5, 0.1273], ["N", 0.5, 0.8333, 0.1273], ["N", 0.5, 0.3333, 0.1273], ["N", 0.6667, 0.6667, 0.1273], ["N", 0.8333, 1.0, 0.1273], ["N", 0.6667, 0.1667, 0.1273], ["N", 0.8333, 0.5, 0.1273], ["N", 0.0, 0.8333, 0.1273], ["N", 1.0, 0.3333, 0.1273], ["Ga", 0.1667, 0.6667, 0.17], ["Ga", 0.3333, 1.0, 0.17], ["Ga", 0.1667, 0.1667, 0.17], ["Ga", 0.3333, 0.5, 0.17], ["Ga", 0.5, 0.8333, 0.17], ["Ga", 0.5, 0.3333, 0.17], ["Ga", 0.6667, 0.6667, 0.17], ["Ga", 0.8333, 1.0, 0.17], ["Ga", 0.6667, 0.1667, 0.17], ["Ga", 0.8333, 0.5, 0.17], ["Ga", 0.0, 0.8333, 0.17], ["Ga", 1.0, 0.3333, 0.17], ["N", 0.0, 0.5, 0.1839], ["N", 0.1667, 0.8333, 0.1839], ["N", 0.0, 0.0, 0.1839], ["N", 0.1667, 0.3333, 0.1839], ["N", 0.3333, 0.6667, 0.1839], ["N", 0.3333, 0.1667, 0.1839], ["N", 0.5, 0.5, 0.1839], ["N", 0.6667, 0.8333, 0.1839], ["N", 0.5, 0.0, 0.1839], ["N", 0.6667, 0.3333, 0.1839], ["N", 0.8333, 0.6667, 0.1839], ["N", 0.8333, 0.1667, 0.1839], ["Ga", 0.0, 0.5, 0.2266], ["Ga", 0.1667, 0.8333, 0.2266], ["Ga", 0.0, 0.0, 0.2266], ["Ga", 0.1667, 0.3333, 0.2266], ["Ga", 0.3333, 0.6667, 0.2266], ["Ga", 0.3333, 0.1667, 0.2266], ["Ga", 0.5, 0.5, 0.2266], ["Ga", 0.6667, 0.8333, 0.2266], ["Ga", 0.5, 0.0, 0.2266], ["Ga", 0.6667, 0.3333, 0.2266], ["Ga", 0.8333, 0.6667, 0.2266], ["Ga", 0.8333, 0.1667, 0.2266], ["N", 0.1667, 0.6667, 0.2406], ["N", 0.3333, 1.0, 0.2406], ["N", 0.1667, 0.1667, 0.2406], ["N", 0.3333, 0.5, 0.2406], ["N", 0.5, 0.8333, 0.2406], ["N", 0.5, 0.3333, 0.2406], ["N", 0.6667, 0.6667, 0.2406], ["N", 0.8333, 1.0, 0.2406], ["N", 0.6667, 0.1667, 0.2406], ["N", 0.8333, 0.5, 0.2406], ["N", 0.0, 0.8333, 0.2406], ["N", 1.0, 0.3333, 0.2406], ["H", 0.3333, 1.0, 0.2629], ["H", 0.1667, 0.1667, 0.2629], ["H", 0.3333, 0.5, 0.2629], ["H", 0.5, 0.8333, 0.2629], ["H", 0.6667, 0.6667, 0.2629], ["H", 0.6667, 0.1667, 0.2629], ["H", 0.8333, 0.5, 0.2629], ["H", 0.0, 0.8333, 0.2629], ["H", 1.0, 0.3333, 0.2629], ["Al", 0.0065, 0.0386, 0.7309], ["O", 0.8384, 0.412, 0.8604], ["Al", 0.3336, 0.2677, 0.844], ["O", 0.3277, 0.2655, 0.8069], ["O", 0.8596, 0.7161, 0.651], ["O", 0.4801, 0.9399, 0.6534], ["Al", 0.7559, 0.1462, 0.727], ["Al", 0.8307, 0.2533, 0.8821], ["O", 0.334, 0.7013, 0.7609], ["O", 0.4867, 0.9587, 0.9585], ["O", 0.7861, 0.1135, 0.958], ["O", 0.5984, 0.8389, 0.8537], ["O", 0.97, 0.9452, 0.8633], ["O", 0.7838, 0.909, 0.9068], ["O", 0.5858, 0.1618, 0.8492], ["Al", 0.365, 0.6224, 0.9028], ["O", 0.4701, 0.7889, 0.9189], ["O", 0.7528, 0.7834, 0.8091], ["Al", 0.4855, 0.8182, 0.7846], ["O", 0.1496, 0.3858, 0.7824], ["O", 0.6116, 0.4217, 0.9173], ["Al", 0.2522, 0.2931, 0.7781], ["O", 0.2706, 0.3692, 0.8594], ["O", 0.7749, 0.1378, 0.6517], ["O", 0.721, 0.6558, 0.8956], ["O", 0.1908, 0.4823, 0.911], ["O", 0.1414, 0.5027, 0.7073], ["Al", 0.5453, 0.8143, 0.7212], ["Zr", 0.7566, 0.7945, 0.8637], ["Al", 0.6803, 0.3317, 0.8357], ["O", 0.6907, 0.0734, 0.8852], ["Al", 0.4355, 0.1189, 0.8727], ["O", 0.5687, 0.5938, 0.8508], ["O", 0.1746, 0.2172, 0.9116], ["Zr", 0.8081, 0.4559, 0.9364], ["Al", 0.7043, 0.1168, 0.7879], ["O", 0.5605, 0.5331, 0.651], ["O", 0.8482, 0.0796, 0.7867], ["Al", 0.1932, 0.1855, 0.6697], ["O", 0.3576, 0.2292, 0.6515], ["O", 0.5005, 0.5094, 0.9631], ["O", 0.6265, 0.0847, 0.7538], ["Al", 0.088, 0.7697, 0.9247], ["Zr", 0.1679, 0.6783, 0.7302], ["O", 0.2334, 0.7615, 0.9104], ["O", 0.0677, 0.0312, 0.6488], ["O", 0.4197, 0.3486, 0.7002], ["O", 0.414, 0.6592, 0.8071], ["O", 0.6733, 0.8302, 0.6537], ["O", 0.8768, 0.3043, 0.7583], ["O", 0.5696, 0.9664, 0.8086], ["Al", 0.5615, 0.4886, 0.8831], ["O", 0.8075, 0.6391, 0.9584], ["O", 0.3457, 0.209, 0.9597], ["O", 0.7677, 0.2901, 0.7025], ["O", 0.9287, 0.8981, 0.758], ["Al", 0.7913, 0.8986, 0.779], ["O", 0.6669, 0.8227, 0.9593], ["Al", 0.3068, 0.5466, 0.7782], ["O", 0.6527, 0.3212, 0.6515], ["Al", 0.156, 0.3349, 0.8876], ["Al", 0.1475, 0.4822, 0.948], ["O", 0.0857, 0.9145, 0.8098], ["O", 0.1063, 0.7544, 0.8588], ["Zr", 0.6392, 0.6488, 0.9374], ["O", 0.1487, 0.7782, 0.6957], ["O", 0.6912, 0.5131, 0.6932], ["Al", 0.5763, 0.9916, 0.8517], ["O", 0.8642, 0.8211, 0.6985], ["Zr", 0.0351, 0.8644, 0.6774], ["O", 0.6819, 0.4542, 0.81], ["O", 0.2917, 0.6424, 0.9612], ["O", 0.6163, 0.8284, 0.7596], ["O", 0.0708, 0.9052, 0.9125], ["O", 0.1821, 0.8149, 0.9587], ["O", 0.9775, 0.231, 0.8811], ["O", 0.9097, 0.1285, 0.7291], ["O", 0.5781, 0.6742, 0.7083], ["O", 0.6616, 0.9808, 0.704], ["O", 0.9672, 0.4337, 0.6535], ["Al", 0.9332, 0.6027, 0.8689], ["O", 0.9962, 0.4859, 0.9604], ["Al", 0.6465, 0.9678, 0.6665], ["Zr", 0.6599, 0.9811, 0.929], ["O", 0.3832, 0.7886, 0.7057], ["Al", 0.1103, 0.9262, 0.8462], ["Al", 0.7835, 0.4539, 0.7152], ["O", 0.8429, 0.6666, 0.8487], ["Al", 0.266, 0.7766, 0.8726], ["O", 0.1234, 0.0679, 0.7009], ["Al", 0.463, 0.6656, 0.8435], ["Al", 0.774, 0.6365, 0.8136], ["Al", 0.7937, 0.2986, 0.6648], ["Al", 0.7118, 0.6957, 0.6759], ["O", 0.3887, 0.4581, 0.7605], ["O", 0.3273, 0.6558, 0.8664], ["O", 0.268, 0.0874, 0.8572], ["O", 0.1995, 0.8594, 0.6484], ["Al", 0.1388, 0.4728, 0.6709], ["O", 0.4523, 0.1314, 0.9103], ["O", 0.6397, 0.3053, 0.9622], ["Zr", 0.5299, 0.489, 0.7281], ["O", 0.1675, 0.3465, 0.9634], ["O", 0.936, 0.5486, 0.735], ["O", 0.2641, 0.6375, 0.653], ["Zr", 0.9949, 0.0226, 0.9056], ["Al", 0.9869, 0.2307, 0.7642], ["Al", 0.0284, 0.8263, 0.7776], ["O", 0.8997, 0.6485, 0.7876], ["O", 0.6647, 0.4217, 0.7459], ["Al", 0.3037, 0.8068, 0.6719], ["O", 0.8201, 0.3171, 0.9155], ["O", 0.1175, 0.1718, 0.7569], ["Al", 0.342, 0.809, 0.9427], ["O", 0.5057, 0.3289, 0.8614], ["O", 0.1445, 0.8073, 0.756], ["O", 0.162, 0.3277, 0.6564], ["O", 0.0369, 0.0539, 0.9572], ["O", 0.4641, 0.5428, 0.906], ["Al", 0.5295, 0.3754, 0.6683], ["Zr", 0.8135, 0.4406, 0.775], ["Al", 0.1928, 0.2112, 0.9491], ["O", 0.951, 0.6139, 0.9078], ["O", 0.7507, 0.2759, 0.8058], ["O", 0.4022, 0.9374, 0.8638], ["Al", 0.499, 0.258, 0.9363]]}, "structure_after_r2scan": {"lattice_angstrom": [[9.567, 5.524, 0.0], [-9.567, 5.524, 0.0], [0.0, 0.0, 45.837]], "sites_fractional": [["Ga", 0.9966, 0.4952, 0.613], ["Ga", 0.1691, 0.8368, 0.6098], ["Ga", 0.0075, 0.0032, 0.611], ["Ga", 0.1674, 0.332, 0.6135], ["Ga", 0.3254, 0.6632, 0.6136], ["Ga", 0.3371, 0.1727, 0.6121], ["Ga", 0.5069, 0.5074, 0.6124], ["Ga", 0.6666, 0.8281, 0.6127], ["Ga", 0.4942, 0.9938, 0.613], ["Ga", 0.6626, 0.332, 0.6105], ["Ga", 0.8377, 0.6726, 0.6119], ["Ga", 0.828, 0.1596, 0.6117], ["N", 0.1607, 0.6623, 0.5978], ["N", 0.3386, 0.0072, 0.5976], ["N", 0.1715, 0.1726, 0.5974], ["N", 0.3336, 0.5004, 0.5999], ["N", 0.4969, 0.8276, 0.5989], ["N", 0.5019, 0.3385, 0.5974], ["N", 0.6707, 0.6696, 0.597], ["N", 0.8345, 0.9977, 0.599], ["N", 0.6627, 0.1629, 0.5982], ["N", 0.8334, 0.5002, 0.5991], ["N", 0.0032, 0.8366, 0.5966], ["N", 0.9982, 0.3283, 0.5991], ["Ga", 0.1658, 0.6657, 0.5555], ["Ga", 0.3349, 0.0019, 0.5554], ["Ga", 0.1678, 0.168, 0.5553], ["Ga", 0.3334, 0.5002, 0.5564], ["Ga", 0.4994, 0.8322, 0.5561], ["Ga", 0.4999, 0.3341, 0.5553], ["Ga", 0.6673, 0.6673, 0.5552], ["Ga", 0.8334, 0.9993, 0.5558], ["Ga", 0.6655, 0.1656, 0.5555], ["Ga", 0.834, 0.5007, 0.5559], ["Ga", 0.0003, 0.8337, 0.5549], ["Ga", 0.0002, 0.3327, 0.5559], ["N", 0.0, 0.5, 0.5415], ["N", 0.1667, 0.8333, 0.5415], ["N", 0.0, 0.0, 0.5415], ["N", 0.1667, 0.3333, 0.5415], ["N", 0.3333, 0.6667, 0.5415], ["N", 0.3333, 0.1667, 0.5415], ["N", 0.5, 0.5, 0.5415], ["N", 0.6667, 0.8333, 0.5415], ["N", 0.5, 0.0, 0.5415], ["N", 0.6667, 0.3333, 0.5415], ["N", 0.8333, 0.6667, 0.5415], ["N", 0.8333, 0.1667, 0.5415], ["Ga", 0.0, 0.5, 0.4988], ["Ga", 0.1667, 0.8333, 0.4988], ["Ga", 0.0, 0.0, 0.4988], ["Ga", 0.1667, 0.3333, 0.4988], ["Ga", 0.3333, 0.6667, 0.4988], ["Ga", 0.3333, 0.1667, 0.4988], ["Ga", 0.5, 0.5, 0.4988], ["Ga", 0.6667, 0.8333, 0.4988], ["Ga", 0.5, 0.0, 0.4988], ["Ga", 0.6667, 0.3333, 0.4988], ["Ga", 0.8333, 0.6667, 0.4988], ["Ga", 0.8333, 0.1667, 0.4988], ["N", 0.1667, 0.6667, 0.4848], ["N", 0.3333, 1.0, 0.4848], ["N", 0.1667, 0.1667, 0.4848], ["N", 0.3333, 0.5, 0.4848], ["N", 0.5, 0.8333, 0.4848], ["N", 0.5, 0.3333, 0.4848], ["N", 0.6667, 0.6667, 0.4848], ["N", 0.8333, 1.0, 0.4848], ["N", 0.6667, 0.1667, 0.4848], ["N", 0.8333, 0.5, 0.4848], ["N", 0.0, 0.8333, 0.4848], ["N", 1.0, 0.3333, 0.4848], ["Ga", 0.1667, 0.6667, 0.4421], ["Ga", 0.3333, 1.0, 0.4421], ["Ga", 0.1667, 0.1667, 0.4421], ["Ga", 0.3333, 0.5, 0.4421], ["Ga", 0.5, 0.8333, 0.4421], ["Ga", 0.5, 0.3333, 0.4421], ["Ga", 0.6667, 0.6667, 0.4421], ["Ga", 0.8333, 1.0, 0.4421], ["Ga", 0.6667, 0.1667, 0.4421], ["Ga", 0.8333, 0.5, 0.4421], ["Ga", 0.0, 0.8333, 0.4421], ["Ga", 1.0, 0.3333, 0.4421], ["N", 0.0, 0.5, 0.4282], ["N", 0.1667, 0.8333, 0.4282], ["N", 0.0, 0.0, 0.4282], ["N", 0.1667, 0.3333, 0.4282], ["N", 0.3333, 0.6667, 0.4282], ["N", 0.3333, 0.1667, 0.4282], ["N", 0.5, 0.5, 0.4282], ["N", 0.6667, 0.8333, 0.4282], ["N", 0.5, 0.0, 0.4282], ["N", 0.6667, 0.3333, 0.4282], ["N", 0.8333, 0.6667, 0.4282], ["N", 0.8333, 0.1667, 0.4282], ["Ga", 0.0, 0.5, 0.3855], ["Ga", 0.1667, 0.8333, 0.3855], ["Ga", 0.0, 0.0, 0.3855], ["Ga", 0.1667, 0.3333, 0.3855], ["Ga", 0.3333, 0.6667, 0.3855], ["Ga", 0.3333, 0.1667, 0.3855], ["Ga", 0.5, 0.5, 0.3855], ["Ga", 0.6667, 0.8333, 0.3855], ["Ga", 0.5, 0.0, 0.3855], ["Ga", 0.6667, 0.3333, 0.3855], ["Ga", 0.8333, 0.6667, 0.3855], ["Ga", 0.8333, 0.1667, 0.3855], ["N", 0.1667, 0.6667, 0.3715], ["N", 0.3333, 1.0, 0.3715], ["N", 0.1667, 0.1667, 0.3715], ["N", 0.3333, 0.5, 0.3715], ["N", 0.5, 0.8333, 0.3715], ["N", 0.5, 0.3333, 0.3715], ["N", 0.6667, 0.6667, 0.3715], ["N", 0.8333, 1.0, 0.3715], ["N", 0.6667, 0.1667, 0.3715], ["N", 0.8333, 0.5, 0.3715], ["N", 0.0, 0.8333, 0.3715], ["N", 1.0, 0.3333, 0.3715], ["H", 0.3333, 1.0, 0.3493], ["H", 0.1667, 0.1667, 0.3493], ["H", 0.3333, 0.5, 0.3493], ["H", 0.5, 0.8333, 0.3493], ["H", 0.6667, 0.6667, 0.3493], ["H", 0.6667, 0.1667, 0.3493], ["H", 0.8333, 0.5, 0.3493], ["H", 0.0, 0.8333, 0.3493], ["H", 1.0, 0.3333, 0.3493], ["Ga", 0.997, 0.4984, 0.001], ["Ga", 0.1669, 0.8311, 0.9987], ["Ga", 0.0011, 0.0035, 0.9975], ["Ga", 0.1643, 0.3352, 0.0044], ["Ga", 0.3301, 0.6624, 0.0017], ["Ga", 0.3366, 0.1722, 0.0], ["Ga", 0.4998, 0.5021, 0.0012], ["Ga", 0.6674, 0.8321, 0.0002], ["Ga", 0.5007, 0.9975, 0.9988], ["Ga", 0.6611, 0.3282, 0.0018], ["Ga", 0.8285, 0.6648, 0.9984], ["Ga", 0.8285, 0.1602, 0.9973], ["N", 0.1634, 0.6651, 0.0148], ["N", 0.3338, 0.0017, 0.0123], ["N", 0.1676, 0.1669, 0.0141], ["N", 0.3326, 0.5001, 0.0158], ["N", 0.4983, 0.8304, 0.0139], ["N", 0.4989, 0.3347, 0.0152], ["N", 0.6685, 0.6679, 0.0149], ["N", 0.8356, 0.9997, 0.0135], ["N", 0.6648, 0.1622, 0.0138], ["N", 0.8306, 0.4989, 0.0134], ["N", 0.9997, 0.8338, 0.0113], ["N", 0.9922, 0.3288, 0.0141], ["Ga", 0.1662, 0.6667, 0.0569], ["Ga", 0.3338, 0.0003, 0.0558], ["Ga", 0.1666, 0.1656, 0.0567], ["Ga", 0.3341, 0.5008, 0.0576], ["Ga", 0.5003, 0.8332, 0.0564], ["Ga", 0.4996, 0.3336, 0.0571], ["Ga", 0.6675, 0.6673, 0.0567], ["Ga", 0.8342, 0.0004, 0.0559], ["Ga", 0.6667, 0.1654, 0.0563], ["Ga", 0.833, 0.5005, 0.0563], ["Ga", 0.9997, 0.8335, 0.0552], ["Ga", 0.9973, 0.332, 0.0567], ["N", 0.0, 0.5, 0.0706], ["N", 0.1667, 0.8333, 0.0706], ["N", 0.0, 0.0, 0.0706], ["N", 0.1667, 0.3333, 0.0706], ["N", 0.3333, 0.6667, 0.0706], ["N", 0.3333, 0.1667, 0.0706], ["N", 0.5, 0.5, 0.0706], ["N", 0.6667, 0.8333, 0.0706], ["N", 0.5, 0.0, 0.0706], ["N", 0.6667, 0.3333, 0.0706], ["N", 0.8333, 0.6667, 0.0706], ["N", 0.8333, 0.1667, 0.0706], ["Ga", 0.0, 0.5, 0.1133], ["Ga", 0.1667, 0.8333, 0.1133], ["Ga", 0.0, 0.0, 0.1133], ["Ga", 0.1667, 0.3333, 0.1133], ["Ga", 0.3333, 0.6667, 0.1133], ["Ga", 0.3333, 0.1667, 0.1133], ["Ga", 0.5, 0.5, 0.1133], ["Ga", 0.6667, 0.8333, 0.1133], ["Ga", 0.5, 0.0, 0.1133], ["Ga", 0.6667, 0.3333, 0.1133], ["Ga", 0.8333, 0.6667, 0.1133], ["Ga", 0.8333, 0.1667, 0.1133], ["N", 0.1667, 0.6667, 0.1273], ["N", 0.3333, 1.0, 0.1273], ["N", 0.1667, 0.1667, 0.1273], ["N", 0.3333, 0.5, 0.1273], ["N", 0.5, 0.8333, 0.1273], ["N", 0.5, 0.3333, 0.1273], ["N", 0.6667, 0.6667, 0.1273], ["N", 0.8333, 1.0, 0.1273], ["N", 0.6667, 0.1667, 0.1273], ["N", 0.8333, 0.5, 0.1273], ["N", 0.0, 0.8333, 0.1273], ["N", 1.0, 0.3333, 0.1273], ["Ga", 0.1667, 0.6667, 0.17], ["Ga", 0.3333, 1.0, 0.17], ["Ga", 0.1667, 0.1667, 0.17], ["Ga", 0.3333, 0.5, 0.17], ["Ga", 0.5, 0.8333, 0.17], ["Ga", 0.5, 0.3333, 0.17], ["Ga", 0.6667, 0.6667, 0.17], ["Ga", 0.8333, 1.0, 0.17], ["Ga", 0.6667, 0.1667, 0.17], ["Ga", 0.8333, 0.5, 0.17], ["Ga", 0.0, 0.8333, 0.17], ["Ga", 1.0, 0.3333, 0.17], ["N", 0.0, 0.5, 0.1839], ["N", 0.1667, 0.8333, 0.1839], ["N", 0.0, 0.0, 0.1839], ["N", 0.1667, 0.3333, 0.1839], ["N", 0.3333, 0.6667, 0.1839], ["N", 0.3333, 0.1667, 0.1839], ["N", 0.5, 0.5, 0.1839], ["N", 0.6667, 0.8333, 0.1839], ["N", 0.5, 0.0, 0.1839], ["N", 0.6667, 0.3333, 0.1839], ["N", 0.8333, 0.6667, 0.1839], ["N", 0.8333, 0.1667, 0.1839], ["Ga", 0.0, 0.5, 0.2266], ["Ga", 0.1667, 0.8333, 0.2266], ["Ga", 0.0, 0.0, 0.2266], ["Ga", 0.1667, 0.3333, 0.2266], ["Ga", 0.3333, 0.6667, 0.2266], ["Ga", 0.3333, 0.1667, 0.2266], ["Ga", 0.5, 0.5, 0.2266], ["Ga", 0.6667, 0.8333, 0.2266], ["Ga", 0.5, 0.0, 0.2266], ["Ga", 0.6667, 0.3333, 0.2266], ["Ga", 0.8333, 0.6667, 0.2266], ["Ga", 0.8333, 0.1667, 0.2266], ["N", 0.1667, 0.6667, 0.2406], ["N", 0.3333, 1.0, 0.2406], ["N", 0.1667, 0.1667, 0.2406], ["N", 0.3333, 0.5, 0.2406], ["N", 0.5, 0.8333, 0.2406], ["N", 0.5, 0.3333, 0.2406], ["N", 0.6667, 0.6667, 0.2406], ["N", 0.8333, 1.0, 0.2406], ["N", 0.6667, 0.1667, 0.2406], ["N", 0.8333, 0.5, 0.2406], ["N", 0.0, 0.8333, 0.2406], ["N", 1.0, 0.3333, 0.2406], ["H", 0.3333, 1.0, 0.2629], ["H", 0.1667, 0.1667, 0.2629], ["H", 0.3333, 0.5, 0.2629], ["H", 0.5, 0.8333, 0.2629], ["H", 0.6667, 0.6667, 0.2629], ["H", 0.6667, 0.1667, 0.2629], ["H", 0.8333, 0.5, 0.2629], ["H", 0.0, 0.8333, 0.2629], ["H", 1.0, 0.3333, 0.2629], ["Al", 0.0299, 0.073, 0.7329], ["O", 0.8366, 0.4408, 0.8602], ["Al", 0.3383, 0.2701, 0.8445], ["O", 0.3411, 0.2725, 0.8076], ["O", 0.8565, 0.7177, 0.6504], ["O", 0.4784, 0.9426, 0.653], ["Al", 0.7566, 0.1387, 0.7249], ["Al", 0.8086, 0.2585, 0.879], ["O", 0.3907, 0.7277, 0.7564], ["O", 0.4931, 0.962, 0.959], ["O", 0.797, 0.1221, 0.9582], ["O", 0.6102, 0.8455, 0.8544], ["O", 0.9831, 0.9591, 0.8661], ["O", 0.7832, 0.8914, 0.9091], ["O", 0.6339, 0.1872, 0.8557], ["Al", 0.3689, 0.6248, 0.9023], ["O", 0.4783, 0.7865, 0.9204], ["O", 0.7721, 0.8116, 0.8097], ["Al", 0.5241, 0.8414, 0.7859], ["O", 0.1836, 0.4176, 0.7845], ["O", 0.6086, 0.4268, 0.9174], ["Al", 0.2745, 0.3172, 0.7799], ["O", 0.2728, 0.3647, 0.8614], ["O", 0.7726, 0.1352, 0.6524], ["O", 0.7384, 0.6529, 0.8939], ["O", 0.1956, 0.4857, 0.9106], ["O", 0.1498, 0.507, 0.7076], ["Al", 0.5287, 0.8049, 0.7238], ["Zr", 0.769, 0.8037, 0.8641], ["Al", 0.6838, 0.3533, 0.8363], ["O", 0.7006, 0.0641, 0.8887], ["Al", 0.4514, 0.1298, 0.8733], ["O", 0.5796, 0.6015, 0.8501], ["O", 0.1462, 0.2152, 0.9116], ["Zr", 0.8094, 0.4616, 0.9352], ["Al", 0.7244, 0.1395, 0.7898], ["O", 0.5578, 0.5316, 0.6512], ["O", 0.8744, 0.1111, 0.7882], ["Al", 0.195, 0.1891, 0.6697], ["O", 0.3577, 0.2293, 0.6515], ["O", 0.506, 0.5254, 0.9625], ["O", 0.6589, 0.1216, 0.755], ["Al", 0.1018, 0.7702, 0.9252], ["Zr", 0.1668, 0.683, 0.7291], ["O", 0.2501, 0.7713, 0.9101], ["O", 0.0647, 0.0348, 0.6493], ["O", 0.4222, 0.3462, 0.7007], ["O", 0.4335, 0.6829, 0.8071], ["O", 0.6684, 0.8284, 0.6537], ["O", 0.9311, 0.3672, 0.7661], ["O", 0.5952, 0.9876, 0.8103], ["Al", 0.5729, 0.4952, 0.8822], ["O", 0.8094, 0.644, 0.9579], ["O", 0.345, 0.2177, 0.9591], ["O", 0.7754, 0.293, 0.703], ["O", 0.959, 0.9284, 0.7584], ["Al", 0.8214, 0.9295, 0.7798], ["O", 0.6782, 0.8292, 0.9604], ["Al", 0.3393, 0.5727, 0.7772], ["O", 0.6541, 0.3211, 0.6518], ["Al", 0.1398, 0.3359, 0.8852], ["Al", 0.1489, 0.4848, 0.9473], ["O", 0.0993, 0.9298, 0.8104], ["O", 0.1202, 0.7719, 0.86], ["Zr", 0.6451, 0.6582, 0.9356], ["O", 0.1467, 0.787, 0.6962], ["O", 0.691, 0.5125, 0.6926], ["Al", 0.5971, 0.0007, 0.8538], ["O", 0.856, 0.8142, 0.6981], ["Zr", 0.0278, 0.8668, 0.6781], ["O", 0.6965, 0.482, 0.8104], ["O", 0.2929, 0.6421, 0.9615], ["O", 0.6535, 0.8606, 0.7605], ["O", 0.0893, 0.9093, 0.9142], ["O", 0.1903, 0.8138, 0.9593], ["O", 0.9708, 0.2713, 0.8741], ["O", 0.9231, 0.1539, 0.7308], ["O", 0.5726, 0.6737, 0.7091], ["O", 0.6549, 0.9761, 0.7051], ["O", 0.9689, 0.434, 0.6537], ["Al", 0.94, 0.6216, 0.8694], ["O", 0.9957, 0.486, 0.9597], ["Al", 0.6399, 0.9636, 0.6673], ["Zr", 0.6671, 0.9824, 0.9305], ["O", 0.3795, 0.7943, 0.704], ["Al", 0.119, 0.9366, 0.8471], ["Al", 0.7887, 0.4585, 0.7148], ["O", 0.8692, 0.6996, 0.8468], ["Al", 0.281, 0.7919, 0.8722], ["O", 0.124, 0.0771, 0.7012], ["Al", 0.4754, 0.676, 0.8437], ["Al", 0.7922, 0.6637, 0.8125], ["Al", 0.7958, 0.2988, 0.6651], ["Al", 0.7069, 0.6937, 0.6754], ["O", 0.4154, 0.4751, 0.7622], ["O", 0.3383, 0.6672, 0.866], ["O", 0.2825, 0.0944, 0.8576], ["O", 0.1946, 0.86, 0.6483], ["Al", 0.1426, 0.4763, 0.6712], ["O", 0.4539, 0.1388, 0.9106], ["O", 0.6412, 0.3126, 0.9622], ["Zr", 0.5383, 0.4913, 0.7277], ["O", 0.1659, 0.3491, 0.9637], ["O", 0.9443, 0.5683, 0.7315], ["O", 0.2627, 0.64, 0.6527], ["Zr", 0.9947, 0.0082, 0.9101], ["Al", 0.0115, 0.2661, 0.7664], ["Al", 0.0511, 0.8452, 0.7777], ["O", 0.9091, 0.6719, 0.7852], ["O", 0.6742, 0.4286, 0.7454], ["Al", 0.3008, 0.8112, 0.6712], ["O", 0.7988, 0.3154, 0.9135], ["O", 0.1396, 0.2065, 0.7572], ["Al", 0.3514, 0.81, 0.9433], ["O", 0.519, 0.3332, 0.8596], ["O", 0.1669, 0.8097, 0.7592], ["O", 0.1652, 0.3317, 0.6563], ["O", 0.0412, 0.0539, 0.9582], ["O", 0.4773, 0.5552, 0.9039], ["Al", 0.5299, 0.3746, 0.6687], ["Zr", 0.8235, 0.4599, 0.7762], ["Al", 0.19, 0.2168, 0.9485], ["O", 0.9645, 0.6199, 0.9082], ["O", 0.7402, 0.2896, 0.8059], ["O", 0.4216, 0.9533, 0.8631], ["Al", 0.5007, 0.2652, 0.9365]]}, "definitions": "The barrier for holes is the channel's valence edge less the insulator's, and that for electrons is the insulator's conduction edge less the channel's. By our own rule, the glass's valence edge passes over one filled level for every 20 anions, which in oxides usually puts it 0.2 to 0.7 eV under the highest, and with nitrogen can put it further. Its conduction edge passes over up to as many empty levels that are spread over fewer than ten atoms.", "run_times": ["r²SCAN and HSE06 on the channel's crystal (4 atoms): 11 s on 16 vCPUs (Intel Xeon).", "melt, quench and vibrations of the glass with PET-MAD, 6 runs (117 atoms): 1,742 to 2,036 s each on 4 vCPUs (AMD EPYC).", "r²SCAN relaxation of the glass in the DFT code, 6 runs (117 atoms): 76 to 155 s each on 16 vCPUs (AMD EPYC).", "levels of the glass in the DFT code, once with HSE06 and twice with dielectric-dependent PBE0, 6 runs (117 atoms): 183 to 351 s each on 16 vCPUs (AMD EPYC, Intel Xeon).", "melt and quench of the insulator on the channel with PET-MAD, 10 runs (294 atoms): 998 to 1,657 s each on 16 vCPUs (AMD EPYC, Intel Xeon).", "r²SCAN relaxation of the stack in the DFT code, 10 runs (384 atoms): 282 to 638 s each on 16 vCPUs (AMD EPYC, Intel Xeon)."]}